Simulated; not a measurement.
{"property": "core-level binding energies and their shifts (XPS)", "surface": "amorphous Al₂O₃ with 7.2 OH per nm²", "species": "Ti(OiPr)4 (tetraisopropoxotitanium), adsorbed whole. 2 of its O are each bonded to 1 Al of the surface; its Ti is bonded to 1 O of the surface. Within the slab 3 Al–O bonds opened and 1 Al–O bond formed.", "structure_from": "r²SCAN+rVV10 in our DFT code relaxed it, after a search with a learned potential. It's the lowest structure found in which the adsorbate stays whole, and its reactions, which may lead lower, weren't searched for. In that functional it lies at -2.17 eV from the clean slab and the free adsorbate.", "series": ["Core levels after adsorption of compounds of Ti on amorphous Al₂O₃ with 7.2 OH per nm², changing the ligands", "Core levels after adsorption of Ti(OiPr)4 on hydroxylated amorphous oxides, changing the oxide"], "slab": "The slab was cut from a glass that the learned potential PET-MAD-S 1.6 quenched from the melt, and that r²SCAN+rVV10 relaxed to zero stress. Its lower part is held, and carries three split water molecules. That potential placed the water, and annealed the slab, and r²SCAN+rVV10 then chose among several forms. The cell holds 2 copies of that patch, and the counts and areas in its description are for one. Here its cell has 72 Al, 126 O, 56 H, Ti and 12 C in all, on 2.22 nm², which makes 0.45 of the added species per nm². This is one patch of 1.1 nm² of one glass, whose sites differ from each other and from other patches'. The clean face is metastable, as a rearranged form of a slab of 111 atoms lies about 1.0 eV lower in r²SCAN+rVV10.", "definition": "A binding energy is the energy that takes one electron out of that atom's core shell, with the other electrons relaxed and the nuclei held, as in the main line of an X-ray photoelectron spectrum (XPS). It counts from the clean face's vacuum level, with the substrate's own lines held where they are on the clean face, as spectra are aligned in practice. A measured spectrum counts from the sample's Fermi level, and so lies several eV lower, so it's the distances between the lines here, the substrate's included, that compare with one. A shift is this line less the other, so that a positive one is a higher binding energy. Its initial-state part is the change in the depth of the shell's Kohn–Sham level without a hole, and its final-state part is the rest, which is negative where the hole is better screened. Satellites, multiplets and vibrations are left out.", "method": "Plane-wave PAW DFT in VASP 6.6.1, in r²SCAN, HSE06 and PBEsol, all on that one structure, with a cutoff of 450 eV, real-space projectors, Gaussian smearing of 0.05 eV, the Γ point, and the Coulomb kernel cut off across the vacuum. The PAW files are Al_GW, O, H, Ti_sv and C. Each energy is the difference of two self-consistent total energies, with and without the hole (ΔSCF). The hole is spherical and has no spin, and the rest of the core is frozen. The runs have no spin. The electron leaves the slab. Our own classical correction turns the thin slab, with a hole in every cell, into a thick solid with one hole. It treats the hole as a charge in a layered dielectric (after Komsa and Pasquarello, Phys. Rev. Lett. 110, 095505, 2013), whose permittivity is the slab's own answer to a field in r²SCAN. With a hole the bands' fillings are held, with few or no empty bands, so VASP's warnings of too few bands and of their order are expected. The energy is minimised until a step gains under 3 meV, or for at most 16 steps (twice, if those still gain over 30), in PBEsol from the ground state's orbitals, and then in each other functional from the last one's. That aims at the state which grows out of the ground state, though where the hole pulls an empty level down, electrons can drift into it. Charges are Bader's, from critic2, and count the hole's own. They're only a rough guide to a shift, since a hole makes its atom's basin swell, and the border between two atoms of one element moves easily. So a species' gain of Bader electrons overstates what the hole draws from the slab, most of all where its atom is bonded to the surface. A bond here is a distance within about 0.4 Å of the sum of two covalent radii.", "scale": "The calculation gives only differences, so each functional is made to match one measured line of each element, which no shift depends on: Ti 2p3/2 at 453.8 eV from the Fermi level in titanium (as given by the X-Ray Data Booklet), with HSE06 made to match r²SCAN on TiCl4 gas instead; O 1s at 539.9 eV in H2O gas (as given by Ozaki et al., 2016); C 1s at 290.84 eV in CH4 gas (as given by Wang and Chong, 2025); Al 2p3/2 at 72.7 eV from the Fermi level in aluminium (as given by Preobrajenski et al., 2021), with HSE06 made to match r²SCAN on AlCl3 gas instead. ", "known_errors": "Our lab check was on OH, water and small molecules on oxides, half of them on TiO₂. r²SCAN missed 14 measured shifts between two lines of one element in one sample by 0.30 eV on average, or 11% of their mean size (HSE06 by 0.31 eV and PBEsol by 0.29 eV), and by 1.1 at most, and had the right sign in 14 of the 14 of 0.2 eV or more. It missed 4 distances between lines of unlike elements by 0.34 eV on average, or 0.16% (HSE06 by 0.26 eV and PBEsol by 0.53 eV), and by 0.5 at most. That met our own marks. It had no case like this one, with such a species on this sort of substrate, so these values' errors may be larger. A transition metal's own line in a compound is less sure: r²SCAN missed 6 measured shifts of Ti, Cr, Fe and Co between gases by 0.45 eV on average, or 18% (HSE06 by 0.30 eV). The scale of Ti and Al is set in a metallic crystal, and carries over to other materials less well. On such scales r²SCAN's binding energies of gases were off from measurements by -0.1 to +0.1 eV for Sn, -1.2 to -0.3 eV for Ti, -1.1 to -0.3 eV for Cr, +0.3 to +0.4 eV for Fe and +0.2 to +0.9 eV for Co (at most 0.3%), and no other element was tested. A distance between such a line and another element's has that error too, and shifts between like compounds should be surer. On the molecules by which we chose the PAW files, r²SCAN's shifts differed on average from those of all-electron PySCF, whose whole core relaxes, by 0.09 eV for Ti (3%; 3 molecules; 0.10 eV in the final-state part alone), 0.03 eV for O (2%; 8 molecules; 0.05 eV in the final-state part alone), 0.05 eV for C (1%; 10 molecules; 0.03 eV in the final-state part alone) and 0.15 eV for Al (6%; 6 molecules; 0.09 eV in the final-state part alone). In tests on a few insulators and semiconductors, a line moved by 0.03 eV on average and 0.16 at most with the holes twice as far apart, at the same coverage (21 holes, in PBEsol); by 0.03 eV on average and 0.10 at most with a thicker slab (9 holes, in PBEsol); by 0.01 eV on average and 0.08 at most with a finer k-mesh (15 holes, in PBEsol); by 0.03 eV on average and 0.13 at most with a cutoff of 600 eV and exact projectors (9 holes, in r²SCAN). Between our thin slabs of one compound, the distance of the substrate's own lines from each other varies by up to about 0.4 eV (0.7 in SrTiO₃). No shift of a surface species from a free molecule was checked against measurements, and such a one also has the error of the face's vacuum level. The lines are for this coverage, and include the field of the species in the other cells. In three PBEsol tests outside metals, a quarter of the coverage moved a line by 0.14 to 0.37 eV, or 14 to 27% of the species' change to the vacuum level. A line also depends on its structure: bonds 0.02 Å shorter moved one molecule's Hf 4f by 0.22 eV.", "not_calculated": "The lines of 3 further sorts of atom in or beside the species.", "substrate": {"about": "Its own lines are of a hole on one atom near the clean slab's middle, which is only 5 Å under its outermost atoms, moved by their initial-state shifts to the mean of that element's atoms there.", "binding_energy_eV": {"Al 2p3/2": {"r²SCAN": 79.2, "HSE06": 79.16, "PBEsol": 78.93}, "O 1s": {"r²SCAN": 536.03, "HSE06": 535.99, "PBEsol": 536.04}}, "standard_deviation_of_those_atoms'_levels_in_r²SCAN_eV": {"Al": 0.38, "O": 0.44}, "electronic_permittivity_in_the_slab's_middle_in_r²SCAN": 2.8, "change_of_the_vacuum_level_from_the_clean_face's_in_r²SCAN_eV": -0.65}, "lines": [{"line": "Ti 2p3/2", "atom": "Ti1", "which_is": "Ti in Ti(OiPr)4, bonded to 4 O, and to O of the surface", "atoms_like_it_with_itself": 1, "bond_lengths_ang": {"O": [1.75, 1.79, 1.95, 1.99], "surface O": [2.28]}, "height_over_the_clean_face's_outermost_heavy_atom_ang": 0.4, "doubt": "Its energy was slow to settle, probably as electrons drifted into a level that the hole pulls down. So every functional's value may include some or all of that transfer, and a measured line may be split, or lie higher. ", "binding_energy_eV": {"r²SCAN": 463.14, "HSE06": 463.42, "PBEsol": 462.72}, "shifts": [{"from": "free Ti(OiPr)4's Ti bonded to 4 O", "eV": {"r²SCAN": 0.85, "HSE06": 0.95, "PBEsol": 0.74}, "initial-state_part_in_r²SCAN_eV": 1.82, "final-state_part_in_r²SCAN_eV": -0.97}], "in_r²SCAN": {"bader_charge_without_and_with_the_hole_e": [2.26, 2.04], "species'_gain_of_bader_electrons_with_the_hole": 0.26, "correction_for_the_hole's_images_already_included_eV": 1.88}}, {"line": "O 1s", "atom": "O2", "which_is": "O in Ti(OiPr)4, bonded to C and Ti, and to Al of the surface", "atoms_like_it_with_itself": 1, "bond_lengths_ang": {"C": [1.44], "Ti": [1.99], "surface Al": [1.89]}, "height_over_the_clean_face's_outermost_heavy_atom_ang": -0.1, "binding_energy_eV": {"r²SCAN": 536.79, "HSE06": 536.84, "PBEsol": 536.86}, "shifts": [{"from": "the substrate's own line", "eV": {"r²SCAN": 0.76, "HSE06": 0.85, "PBEsol": 0.81}, "initial-state_part_in_r²SCAN_eV": 0.97, "final-state_part_in_r²SCAN_eV": -0.21}, {"from": "free Ti(OiPr)4's O bonded to C and Ti", "eV": {"HSE06": 0.5, "PBEsol": 0.42}, "initial-state_part_in_r²SCAN_eV": 0.97, "final-state_part_in_r²SCAN_eV": -0.5}], "in_r²SCAN": {"bader_charge_without_and_with_the_hole_e": [-1.3, -0.77], "species'_gain_of_bader_electrons_with_the_hole": 0.13, "correction_for_the_hole's_images_already_included_eV": 1.84}}, {"line": "O 1s", "atom": "O3", "which_is": "O in Ti(OiPr)4, bonded to C and Ti, and to Al of the surface", "atoms_like_it_with_itself": 1, "bond_lengths_ang": {"C": [1.45], "Ti": [1.95], "surface Al": [1.84]}, "height_over_the_clean_face's_outermost_heavy_atom_ang": 0.1, "binding_energy_eV": {"r²SCAN": 537.41, "HSE06": 537.46, "PBEsol": 537.45}, "shifts": [{"from": "the substrate's own line", "eV": {"r²SCAN": 1.38, "HSE06": 1.47, "PBEsol": 1.41}, "initial-state_part_in_r²SCAN_eV": 1.56, "final-state_part_in_r²SCAN_eV": -0.18}, {"from": "free Ti(OiPr)4's O bonded to C and Ti", "eV": {"HSE06": 1.13, "PBEsol": 1.02}, "initial-state_part_in_r²SCAN_eV": 1.56}], "in_r²SCAN": {"bader_charge_without_and_with_the_hole_e": [-1.29, -0.77], "species'_gain_of_bader_electrons_with_the_hole": 0.14, "correction_for_the_hole's_images_already_included_eV": 1.86}}, {"line": "C 1s", "atom": "C4", "which_is": "C in Ti(OiPr)4, bonded to H, O and 2 C", "atoms_like_it_with_itself": 4, "bond_lengths_ang": {"H": [1.1], "O": [1.44], "C": [1.52, 1.52]}, "height_over_the_clean_face's_outermost_heavy_atom_ang": 0.5, "binding_energy_eV": {"r²SCAN": 291.66, "HSE06": 291.75, "PBEsol": 291.63}, "shifts": [{"from": "free Ti(OiPr)4's C bonded to H, O and 2 C", "eV": {"r²SCAN": -0.09, "HSE06": -0.07, "PBEsol": -0.16}, "initial-state_part_in_r²SCAN_eV": 0.66, "final-state_part_in_r²SCAN_eV": -0.75}], "in_r²SCAN": {"bader_charge_without_and_with_the_hole_e": [0.52, -0.55], "species'_gain_of_bader_electrons_with_the_hole": 0.1, "range_of_the_like_atoms'_initial-state_shifts_from_this_one_eV": [-0.24, 0.37], "correction_for_the_hole's_images_already_included_eV": 1.87}}, {"line": "O 1s", "atom": "O5", "which_is": "O in Ti(OiPr)4, bonded to C and Ti", "atoms_like_it_with_itself": 2, "bond_lengths_ang": {"C": [1.42], "Ti": [1.79]}, "height_over_the_clean_face's_outermost_heavy_atom_ang": 2.1, "binding_energy_eV": {"r²SCAN": 536.72, "HSE06": 536.73, "PBEsol": 536.81}, "shifts": [{"from": "the substrate's own line", "eV": {"r²SCAN": 0.69, "HSE06": 0.74, "PBEsol": 0.77}, "initial-state_part_in_r²SCAN_eV": 1.22, "final-state_part_in_r²SCAN_eV": -0.53}, {"from": "free Ti(OiPr)4's O bonded to C and Ti", "eV": {"r²SCAN": 0.4, "HSE06": 0.4, "PBEsol": 0.38}, "initial-state_part_in_r²SCAN_eV": 1.22, "final-state_part_in_r²SCAN_eV": -0.82}], "in_r²SCAN": {"bader_charge_without_and_with_the_hole_e": [-1.11, -0.69], "species'_gain_of_bader_electrons_with_the_hole": 0.16, "correction_for_the_hole's_images_already_included_eV": 1.95}}, {"line": "C 1s", "atom": "C6", "which_is": "C in Ti(OiPr)4, bonded to 3 H and C", "atoms_like_it_with_itself": 8, "bond_lengths_ang": {"C": [1.52]}, "height_over_the_clean_face's_outermost_heavy_atom_ang": 1.5, "binding_energy_eV": {"r²SCAN": 290.12, "HSE06": 290.15, "PBEsol": 290.08}, "shifts": [{"from": "free Ti(OiPr)4's C bonded to 3 H and C", "eV": {"r²SCAN": -0.03, "HSE06": -0.02, "PBEsol": -0.09}, "initial-state_part_in_r²SCAN_eV": 0.6, "final-state_part_in_r²SCAN_eV": -0.63}], "in_r²SCAN": {"bader_charge_without_and_with_the_hole_e": [0.07, -1.1], "species'_gain_of_bader_electrons_with_the_hole": 0.08, "range_of_the_like_atoms'_initial-state_shifts_from_this_one_eV": [-0.3, 0.31], "correction_for_the_hole's_images_already_included_eV": 1.92}}, {"line": "Al 2p3/2", "atom": "Al7", "which_is": "surface Al bonded to 3 O, and to O of the species", "atoms_like_it_with_itself": 1, "bond_lengths_ang": {"O": [1.69, 1.82, 1.83], "species O": [1.84]}, "height_over_the_clean_face's_outermost_heavy_atom_ang": -1.5, "binding_energy_eV": {"r²SCAN": 79.56, "HSE06": 79.57, "PBEsol": 79.31}, "shifts": [{"from": "the substrate's own line", "eV": {"r²SCAN": 0.36, "HSE06": 0.41, "PBEsol": 0.37}, "initial-state_part_in_r²SCAN_eV": 0.23, "final-state_part_in_r²SCAN_eV": 0.13}], "in_r²SCAN": {"bader_charge_without_and_with_the_hole_e": [2.48, 2.92], "correction_for_the_hole's_images_already_included_eV": 1.76}}, {"line": "O 1s", "atom": "O8", "which_is": "surface O bonded to 3 Al, and to Ti of the species", "atoms_like_it_with_itself": 1, "bond_lengths_ang": {"Al": [1.82, 1.92, 1.92], "species Ti": [2.28]}, "height_over_the_clean_face's_outermost_heavy_atom_ang": -1.8, "binding_energy_eV": {"r²SCAN": 536.29, "HSE06": 536.32, "PBEsol": 536.33}, "shifts": [{"from": "the substrate's own line", "eV": {"r²SCAN": 0.26, "HSE06": 0.33, "PBEsol": 0.29}, "final-state_part_in_r²SCAN_eV": -0.21}], "in_r²SCAN": {"bader_charge_without_and_with_the_hole_e": [-1.62, -0.94], "correction_for_the_hole's_images_already_included_eV": 1.74}}, {"line": "Al 2p3/2", "atom": "Al9", "which_is": "surface Al bonded to 5 O, and to O of the species", "atoms_like_it_with_itself": 1, "bond_lengths_ang": {"O": [1.86, 1.92, 1.92, 1.92, 2.04], "species O": [1.89]}, "height_over_the_clean_face's_outermost_heavy_atom_ang": -2.0, "binding_energy_eV": {"r²SCAN": 79.81, "HSE06": 79.79, "PBEsol": 79.5}, "shifts": [{"from": "the substrate's own line", "eV": {"r²SCAN": 0.61, "HSE06": 0.63, "PBEsol": 0.57}, "initial-state_part_in_r²SCAN_eV": 0.64, "final-state_part_in_r²SCAN_eV": -0.03}], "in_r²SCAN": {"bader_charge_without_and_with_the_hole_e": [2.52, 2.97], "correction_for_the_hole's_images_already_included_eV": 1.72}}, {"line": "Al 2p3/2", "atom": "Al10", "which_is": "surface Al bonded to 5 O", "atoms_like_it_with_itself": 1, "bond_lengths_ang": {"O": [1.78, 1.78, 1.83, 1.87, 1.89]}, "height_over_the_clean_face's_outermost_heavy_atom_ang": -3.6, "binding_energy_eV": {"r²SCAN": 79.31, "HSE06": 79.27, "PBEsol": 79.05}, "shifts": [{"from": "the substrate's own line", "eV": {"r²SCAN": 0.11, "HSE06": 0.11, "PBEsol": 0.11}, "initial-state_part_in_r²SCAN_eV": -0.01, "final-state_part_in_r²SCAN_eV": 0.12}], "in_r²SCAN": {"bader_charge_without_and_with_the_hole_e": [2.5, 2.98], "correction_for_the_hole's_images_already_included_eV": 1.64}}], "agreement_of_the_functionals": {"shifts_whose_sign_they_agree_on": 11, "shifts_whose_sign_they_disagree_on": 0, "other_shifts_within_0.1_eV_of_zero_in_one_or_more": 2, "their_mean_span": "0.08 eV, or 14% of the shifts' mean size"}, "clean_face's_top_atoms'_binding_energies_in_r²SCAN_eV": ["O bonded to H and 2 Al, 1.3 Å deep: 537.32", "O bonded to H and 2 Al, 2.4 Å deep: 537.54", "Al bonded to 5 O, 1.4 Å deep: 79.40", "Al bonded to 5 O, 3.2 Å deep: 79.84", "O bonded to H and Al, 0.0 Å deep: 536.31", "O bonded to H and Al, 0.5 Å deep: 537.19", "O bonded to H and 3 Al, 2.9 Å deep: 537.35", "Al bonded to 6 O, 2.8 Å deep: 79.67", "O bonded to 3 Al, 2.8 Å deep: 535.97", "O bonded to 3 Al, 2.8 Å deep: 536.76", "Al bonded to 4 O, 3.0 Å deep: 79.31", "O bonded to 2 Al, 2.5 Å deep: 535.84"], "structure": {"about": "In Å, with z along the outward normal. The atoms with lines are numbered, and the rest of the species and the slab's nearest atoms follow.", "cell_ang": [[14.947, 0.0, 0.0], [-0.473, 14.837, 0.0], [0.0, 0.0, 27.0]], "atoms": ["Ti1 0.00 0.00 0.00", "O2 1.76 0.78 -0.50", "O3 -1.56 1.15 -0.25", "C4 2.72 1.64 0.16", "O5 0.28 0.30 1.74", "C6 3.53 0.81 1.15", "Al7 -1.31 1.94 -1.89", "O8 -0.11 0.60 -2.20", "Al9 1.79 0.38 -2.34", "Al10 -3.65 1.06 -4.00", "C -3.46 0.27 0.96", "C -2.69 1.52 0.58", "C -2.24 2.37 1.75", "H -3.74 -0.28 0.06", "H -2.86 -0.38 1.58", "H -4.37 0.54 1.50", "H -3.32 2.14 -0.07", "H -1.59 1.79 2.41", "H -1.68 3.23 1.39", "H -3.10 2.71 2.31", "C 0.37 -3.53 1.08", "C -0.72 -3.02 0.15", "C -2.11 -3.50 0.52", "O -0.69 -1.60 0.11", "H 1.33 -3.09 0.81", "H 0.15 -3.27 2.12", "H 0.43 -4.61 0.98", "H -0.49 -3.36 -0.86", "H -2.85 -3.08 -0.16", "H -2.13 -4.58 0.44", "H -2.36 -3.21 1.55", "C -0.88 -0.89 3.50", "C 0.42 -0.26 3.04", "C 0.89 0.82 4.00", "H -0.72 -1.44 4.43", "H -1.64 -0.13 3.68", "H -1.25 -1.59 2.75", "H 1.19 -1.04 2.97", "H 0.14 1.62 4.06", "H 1.83 1.26 3.68", "H 1.02 0.40 5.00", "C 2.02 2.85 0.75", "H 4.27 1.44 1.64", "H 4.04 0.00 0.63", "H 2.88 0.38 1.91", "H 3.40 1.99 -0.62", "H 2.76 3.55 1.15", "H 1.45 3.36 -0.03", "H 1.35 2.56 1.56", "O -0.94 3.55 -1.54", "O -5.19 1.95 -4.14", "O -2.34 -0.06 -3.57", "O -2.83 1.86 -5.42", "O -3.01 2.04 -2.55", "O 2.18 2.14 -2.80", "O -4.85 -0.37 -4.33", "Al -0.59 -0.28 -3.84", "O 1.60 -1.41 -1.69", "O 3.63 0.11 -2.79", "O 1.26 -0.54 -4.08", "H 1.41 -4.20 -1.70", "O 0.92 -4.04 -2.51", "H -2.73 -0.89 -3.11", "H -3.45 2.86 -2.29", "O -0.11 -5.89 -1.03", "H 2.39 -1.79 -1.25", "H -3.74 4.67 0.07", "H 3.71 -3.53 -0.08", "O -0.17 2.15 -4.32", "O -0.64 -1.97 -3.11", "Al 3.84 1.78 -3.35", "O -3.55 4.73 -0.87", "O -1.91 -4.79 -2.80"]}, "run_times": ["the ground state of a slab in VASP, in PBEsol and then r²SCAN and then HSE06, with its answer to a field (267 atoms): 5,579 s on 16 vCPUs (Intel Xeon).", "a core hole of a slab in VASP, in PBEsol and then r²SCAN and then HSE06, 10 runs (267 atoms): 2,767 to 5,810 s each on 16 vCPUs (AMD EPYC, Intel Xeon)."]}